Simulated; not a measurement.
{"material": "amorphous Ti₀.₆Zr₀.₄O₂ on GaN", "family": "amorphous insulators on GaN and silicon carbide", "design": {"channel": "GaN", "host": "Ti", "guest": "Zr", "share": 0.4, "nitrogen": 0}, "what": "one periodic stack of amorphous Ti₀.₆Zr₀.₄O₂ and GaN(0001), with two interfaces", "formula": "Ga120Ti21Zr14H18N120O79", "method": "Quenched from the melt with the learned potential PET-MAD, and partly relaxed in r²SCAN with the channel's inner planes held. The barriers use this stack's line-up, HSE06 edges for the channel, and dielectric-dependent PBE0 edges for the vibrating glass. The channel is two mirrored halves, whose backs are capped with hydrogen and face each other across a gap.", "check_against_measurements": {"summary": "Barriers for holes were compared with 18 photoemission values from three groups, mostly of simple oxides on GaN. A change of insulator within one group's values was 0.63 eV off, against 1.03 eV for predicting no change, but among the metal oxides alone it was hardly better than predicting no change. Barriers for electrons failed the same check (1.6 eV off, no better than no change), and oxynitrides, the interface's own dipole and the other properties are unchecked.", "properties": {"barrier for holes": {"bar": "missed, with an error in a change of 0.63 eV, where 0.5 was allowed and predicting no change gives 1.03", "least_change_taken_as_resolved": "0.65 eV"}}, "failed": {"barrier for electrons": "an error in a change of 1.63 eV, against a bar of 0.50 and 1.60 for predicting no change"}}, "known_limit": "Against 12 measured cases on GaN and SiC, ten of this method's conduction edges were within about 0.8 eV, as often high as low. MgO's was about 3 eV too low, and that of an oxide of Al and Ti 1.5 eV too high. So a change in the barrier for electrons between insulators was no better than predicting none.", "caveats": ["By our own rule, a cell is partly crystallised if its cations' strongest Bragg peak is over half a perfect crystal's. Glassy ones have 0.15 to 0.4 of it, and some lie between.", "The hybrid's gaps of these glasses can miss those of real films by about 2 eV either way. Silica's is 9.9 eV against a measured 8.9 (Afanas'ev and Stesmans, 2000), and MgO's barriers on GaN are 2.3 eV for holes and 0.1 for electrons, against a measured 1.2 and 2.8 (Supardan and colleagues, 2019)."], "against_photoemission": "This very pair wasn't compared. In the check's TiO₂ on GaN, the insulator's conduction edge over the channel's valence edge is 0.53 eV above one group's measured value, and the barrier for holes is 0.34 eV above one group's measured value. This design may miss by another amount.", "quench_ps": 13.8, "partly_crystallised": false, "strongest_bragg_peak_of_the_cations": 0.27, "barriers_ev": {"electrons": 1.293, "holes": 0.522}, "r2scan_gap_at_one_k_point_ev": 2.417, "largest_force_left_ev_angstrom": 0.132, "structure_from_learned_potential": {"lattice_angstrom": [[9.567, 5.524, 0.0], [-9.567, 5.524, 0.0], [0.0, 0.0, 45.941]], "sites_fractional": [["Ga", 0.999, 0.4991, 0.6113], ["Ga", 0.1657, 0.8311, 0.6118], ["Ga", 0.9972, 0.0004, 0.6094], ["Ga", 0.1629, 0.3321, 0.6106], ["Ga", 0.3312, 0.6709, 0.6126], ["Ga", 0.324, 0.1602, 0.6078], ["Ga", 0.4967, 0.4992, 0.6036], ["Ga", 0.6613, 0.8348, 0.6098], ["Ga", 0.4954, 0.9993, 0.6082], ["Ga", 0.6606, 0.3268, 0.6121], ["Ga", 0.8322, 0.6668, 0.6122], ["Ga", 0.8287, 0.1685, 0.6118], ["N", 0.165, 0.6655, 0.5964], ["N", 0.3278, 0.9966, 0.595], ["N", 0.1605, 0.1667, 0.5951], ["N", 0.3302, 0.5021, 0.5977], ["N", 0.4962, 0.8305, 0.596], ["N", 0.494, 0.3305, 0.5968], ["N", 0.6649, 0.6669, 0.5968], ["N", 0.8295, 0.0005, 0.5969], ["N", 0.6626, 0.1651, 0.5955], ["N", 0.8289, 0.4983, 0.5987], ["N", 0.9986, 0.8324, 0.5975], ["N", 0.9986, 0.3334, 0.597], ["Ga", 0.1666, 0.6668, 0.5545], ["Ga", 0.3322, 0.9984, 0.5534], ["Ga", 0.1654, 0.1667, 0.5534], ["Ga", 0.3309, 0.5007, 0.5539], ["Ga", 0.4991, 0.8326, 0.5539], ["Ga", 0.4999, 0.3314, 0.5535], ["Ga", 0.6686, 0.6685, 0.5536], ["Ga", 0.833, 0.001, 0.5544], ["Ga", 0.6667, 0.1665, 0.554], ["Ga", 0.833, 0.4997, 0.5552], ["Ga", 0.0008, 0.8333, 0.5547], ["Ga", 0.9994, 0.3332, 0.5546], ["N", 0.0, 0.5, 0.5403], ["N", 0.1667, 0.8333, 0.5403], ["N", 0.0, 0.0, 0.5403], ["N", 0.1667, 0.3333, 0.5403], ["N", 0.3333, 0.6667, 0.5403], ["N", 0.3333, 0.1667, 0.5403], ["N", 0.5, 0.5, 0.5403], ["N", 0.6667, 0.8333, 0.5403], ["N", 0.5, 0.0, 0.5403], ["N", 0.6667, 0.3333, 0.5403], ["N", 0.8333, 0.6667, 0.5403], ["N", 0.8333, 0.1667, 0.5403], ["Ga", 0.0, 0.5, 0.4977], ["Ga", 0.1667, 0.8333, 0.4977], ["Ga", 0.0, 0.0, 0.4977], ["Ga", 0.1667, 0.3333, 0.4977], ["Ga", 0.3333, 0.6667, 0.4977], ["Ga", 0.3333, 0.1667, 0.4977], ["Ga", 0.5, 0.5, 0.4977], ["Ga", 0.6667, 0.8333, 0.4977], ["Ga", 0.5, 0.0, 0.4977], ["Ga", 0.6667, 0.3333, 0.4977], ["Ga", 0.8333, 0.6667, 0.4977], ["Ga", 0.8333, 0.1667, 0.4977], ["N", 0.1667, 0.6667, 0.4837], ["N", 0.3333, 1.0, 0.4837], ["N", 0.1667, 0.1667, 0.4837], ["N", 0.3333, 0.5, 0.4837], ["N", 0.5, 0.8333, 0.4837], ["N", 0.5, 0.3333, 0.4837], ["N", 0.6667, 0.6667, 0.4837], ["N", 0.8333, 1.0, 0.4837], ["N", 0.6667, 0.1667, 0.4837], ["N", 0.8333, 0.5, 0.4837], ["N", 0.0, 0.8333, 0.4837], ["N", 1.0, 0.3333, 0.4837], ["Ga", 0.1667, 0.6667, 0.4411], ["Ga", 0.3333, 1.0, 0.4411], ["Ga", 0.1667, 0.1667, 0.4411], ["Ga", 0.3333, 0.5, 0.4411], ["Ga", 0.5, 0.8333, 0.4411], ["Ga", 0.5, 0.3333, 0.4411], ["Ga", 0.6667, 0.6667, 0.4411], ["Ga", 0.8333, 1.0, 0.4411], ["Ga", 0.6667, 0.1667, 0.4411], ["Ga", 0.8333, 0.5, 0.4411], ["Ga", 0.0, 0.8333, 0.4411], ["Ga", 1.0, 0.3333, 0.4411], ["N", 0.0, 0.5, 0.4272], ["N", 0.1667, 0.8333, 0.4272], ["N", 0.0, 0.0, 0.4272], ["N", 0.1667, 0.3333, 0.4272], ["N", 0.3333, 0.6667, 0.4272], ["N", 0.3333, 0.1667, 0.4272], ["N", 0.5, 0.5, 0.4272], ["N", 0.6667, 0.8333, 0.4272], ["N", 0.5, 0.0, 0.4272], ["N", 0.6667, 0.3333, 0.4272], ["N", 0.8333, 0.6667, 0.4272], ["N", 0.8333, 0.1667, 0.4272], ["Ga", 0.0, 0.5, 0.3846], ["Ga", 0.1667, 0.8333, 0.3846], ["Ga", 0.0, 0.0, 0.3846], ["Ga", 0.1667, 0.3333, 0.3846], ["Ga", 0.3333, 0.6667, 0.3846], ["Ga", 0.3333, 0.1667, 0.3846], ["Ga", 0.5, 0.5, 0.3846], ["Ga", 0.6667, 0.8333, 0.3846], ["Ga", 0.5, 0.0, 0.3846], ["Ga", 0.6667, 0.3333, 0.3846], ["Ga", 0.8333, 0.6667, 0.3846], ["Ga", 0.8333, 0.1667, 0.3846], ["N", 0.1667, 0.6667, 0.3707], ["N", 0.3333, 1.0, 0.3707], ["N", 0.1667, 0.1667, 0.3707], ["N", 0.3333, 0.5, 0.3707], ["N", 0.5, 0.8333, 0.3707], ["N", 0.5, 0.3333, 0.3707], ["N", 0.6667, 0.6667, 0.3707], ["N", 0.8333, 1.0, 0.3707], ["N", 0.6667, 0.1667, 0.3707], ["N", 0.8333, 0.5, 0.3707], ["N", 0.0, 0.8333, 0.3707], ["N", 1.0, 0.3333, 0.3707], ["H", 0.3333, 1.0, 0.3485], ["H", 0.1667, 0.1667, 0.3485], ["H", 0.3333, 0.5, 0.3485], ["H", 0.5, 0.8333, 0.3485], ["H", 0.6667, 0.6667, 0.3485], ["H", 0.6667, 0.1667, 0.3485], ["H", 0.8333, 0.5, 0.3485], ["H", 0.0, 0.8333, 0.3485], ["H", 1.0, 0.3333, 0.3485], ["Ga", 0.0033, 0.5031, 0.9993], ["Ga", 0.1665, 0.8344, 0.0006], ["Ga", 0.0021, 0.0009, 0.0009], ["Ga", 0.169, 0.3352, 0.9988], ["Ga", 0.3329, 0.6689, 0.0023], ["Ga", 0.3344, 0.1681, 0.9987], ["Ga", 0.5024, 0.502, 0.0023], ["Ga", 0.6659, 0.8308, 0.9998], ["Ga", 0.4988, 0.9965, 0.0004], ["Ga", 0.6657, 0.3337, 0.0009], ["Ga", 0.8337, 0.6688, 0.0004], ["Ga", 0.8349, 0.1676, 0.0034], ["N", 0.1666, 0.6692, 0.0148], ["N", 0.3349, 0.002, 0.0134], ["N", 0.1682, 0.1689, 0.0135], ["N", 0.3328, 0.5003, 0.014], ["N", 0.5014, 0.8334, 0.0149], ["N", 0.5005, 0.3324, 0.015], ["N", 0.6689, 0.6685, 0.015], ["N", 0.833, 0.9981, 0.0139], ["N", 0.6662, 0.1668, 0.0142], ["N", 0.8342, 0.5001, 0.013], ["N", 0.0005, 0.8354, 0.0151], ["N", 0.0025, 0.3356, 0.0142], ["Ga", 0.1664, 0.6672, 0.0568], ["Ga", 0.3336, 0.0006, 0.0561], ["Ga", 0.1674, 0.1673, 0.0561], ["Ga", 0.3329, 0.4995, 0.0566], ["Ga", 0.5006, 0.8336, 0.0569], ["Ga", 0.4998, 0.3326, 0.0568], ["Ga", 0.6674, 0.6673, 0.0569], ["Ga", 0.8332, 0.9988, 0.0567], ["Ga", 0.666, 0.1666, 0.0568], ["Ga", 0.8337, 0.5002, 0.0561], ["Ga", 0.0002, 0.8336, 0.0569], ["Ga", 0.0014, 0.3346, 0.0566], ["N", 0.0, 0.5, 0.0705], ["N", 0.1667, 0.8333, 0.0705], ["N", 0.0, 0.0, 0.0705], ["N", 0.1667, 0.3333, 0.0705], ["N", 0.3333, 0.6667, 0.0705], ["N", 0.3333, 0.1667, 0.0705], ["N", 0.5, 0.5, 0.0705], ["N", 0.6667, 0.8333, 0.0705], ["N", 0.5, 0.0, 0.0705], ["N", 0.6667, 0.3333, 0.0705], ["N", 0.8333, 0.6667, 0.0705], ["N", 0.8333, 0.1667, 0.0705], ["Ga", 0.0, 0.5, 0.1131], ["Ga", 0.1667, 0.8333, 0.1131], ["Ga", 0.0, 0.0, 0.1131], ["Ga", 0.1667, 0.3333, 0.1131], ["Ga", 0.3333, 0.6667, 0.1131], ["Ga", 0.3333, 0.1667, 0.1131], ["Ga", 0.5, 0.5, 0.1131], ["Ga", 0.6667, 0.8333, 0.1131], ["Ga", 0.5, 0.0, 0.1131], ["Ga", 0.6667, 0.3333, 0.1131], ["Ga", 0.8333, 0.6667, 0.1131], ["Ga", 0.8333, 0.1667, 0.1131], ["N", 0.1667, 0.6667, 0.127], ["N", 0.3333, 1.0, 0.127], ["N", 0.1667, 0.1667, 0.127], ["N", 0.3333, 0.5, 0.127], ["N", 0.5, 0.8333, 0.127], ["N", 0.5, 0.3333, 0.127], ["N", 0.6667, 0.6667, 0.127], ["N", 0.8333, 1.0, 0.127], ["N", 0.6667, 0.1667, 0.127], ["N", 0.8333, 0.5, 0.127], ["N", 0.0, 0.8333, 0.127], ["N", 1.0, 0.3333, 0.127], ["Ga", 0.1667, 0.6667, 0.1696], ["Ga", 0.3333, 1.0, 0.1696], ["Ga", 0.1667, 0.1667, 0.1696], ["Ga", 0.3333, 0.5, 0.1696], ["Ga", 0.5, 0.8333, 0.1696], ["Ga", 0.5, 0.3333, 0.1696], ["Ga", 0.6667, 0.6667, 0.1696], ["Ga", 0.8333, 1.0, 0.1696], ["Ga", 0.6667, 0.1667, 0.1696], ["Ga", 0.8333, 0.5, 0.1696], ["Ga", 0.0, 0.8333, 0.1696], ["Ga", 1.0, 0.3333, 0.1696], ["N", 0.0, 0.5, 0.1835], ["N", 0.1667, 0.8333, 0.1835], ["N", 0.0, 0.0, 0.1835], ["N", 0.1667, 0.3333, 0.1835], ["N", 0.3333, 0.6667, 0.1835], ["N", 0.3333, 0.1667, 0.1835], ["N", 0.5, 0.5, 0.1835], ["N", 0.6667, 0.8333, 0.1835], ["N", 0.5, 0.0, 0.1835], ["N", 0.6667, 0.3333, 0.1835], ["N", 0.8333, 0.6667, 0.1835], ["N", 0.8333, 0.1667, 0.1835], ["Ga", 0.0, 0.5, 0.2261], ["Ga", 0.1667, 0.8333, 0.2261], ["Ga", 0.0, 0.0, 0.2261], ["Ga", 0.1667, 0.3333, 0.2261], ["Ga", 0.3333, 0.6667, 0.2261], ["Ga", 0.3333, 0.1667, 0.2261], ["Ga", 0.5, 0.5, 0.2261], ["Ga", 0.6667, 0.8333, 0.2261], ["Ga", 0.5, 0.0, 0.2261], ["Ga", 0.6667, 0.3333, 0.2261], ["Ga", 0.8333, 0.6667, 0.2261], ["Ga", 0.8333, 0.1667, 0.2261], ["N", 0.1667, 0.6667, 0.2401], ["N", 0.3333, 1.0, 0.2401], ["N", 0.1667, 0.1667, 0.2401], ["N", 0.3333, 0.5, 0.2401], ["N", 0.5, 0.8333, 0.2401], ["N", 0.5, 0.3333, 0.2401], ["N", 0.6667, 0.6667, 0.2401], ["N", 0.8333, 1.0, 0.2401], ["N", 0.6667, 0.1667, 0.2401], ["N", 0.8333, 0.5, 0.2401], ["N", 0.0, 0.8333, 0.2401], ["N", 1.0, 0.3333, 0.2401], ["H", 0.3333, 1.0, 0.2623], ["H", 0.1667, 0.1667, 0.2623], ["H", 0.3333, 0.5, 0.2623], ["H", 0.5, 0.8333, 0.2623], ["H", 0.6667, 0.6667, 0.2623], ["H", 0.6667, 0.1667, 0.2623], ["H", 0.8333, 0.5, 0.2623], ["H", 0.0, 0.8333, 0.2623], ["H", 1.0, 0.3333, 0.2623], ["O", 0.8194, 0.197, 0.6499], ["O", 0.8242, 0.8682, 0.7059], ["O", 0.2825, 0.7063, 0.7512], ["O", 0.3359, 0.6832, 0.6531], ["O", 0.5165, 0.8668, 0.9054], ["O", 0.0408, 0.5201, 0.9605], ["Zr", 0.7034, 0.2242, 0.6793], ["Ti", 0.3613, 0.774, 0.8791], ["O", 0.5097, 0.0761, 0.6958], ["Zr", 0.4224, 0.1727, 0.7783], ["O", 0.7035, 0.0218, 0.6954], ["O", 0.8564, 0.6991, 0.9612], ["Ti", 0.9383, 0.3447, 0.8766], ["O", 0.1978, 0.6634, 0.9022], ["O", 0.1544, 0.3357, 0.9583], ["O", 0.6614, 0.5238, 0.8559], ["O", 0.5018, 0.1769, 0.8526], ["Ti", 0.5038, 0.3516, 0.944], ["O", 0.4864, 0.3376, 0.8066], ["Zr", 0.7137, 0.9928, 0.8783], ["O", 0.1857, 0.3128, 0.65], ["O", 0.0154, 0.8819, 0.7512], ["O", 0.3348, 0.5817, 0.8005], ["Ti", 0.5996, 0.3542, 0.8354], ["O", 0.643, 0.8097, 0.96], ["Ti", 0.2498, 0.4509, 0.8361], ["O", 0.3344, 0.6786, 0.9618], ["O", 0.8728, 0.2151, 0.7968], ["O", 0.6598, 0.8388, 0.6509], ["O", 0.2603, 0.8503, 0.8628], ["Ti", 0.4126, 0.0107, 0.8321], ["O", 0.5244, 0.4988, 0.9633], ["O", 0.3537, 0.399, 0.8566], ["O", 0.8288, 0.1641, 0.9622], ["O", 0.6896, 0.1423, 0.9093], ["O", 0.408, 0.5932, 0.9161], ["O", 0.6828, 0.751, 0.881], ["O", 0.406, 0.5228, 0.7486], ["O", 0.1941, 0.5136, 0.7018], ["O", 0.5232, 0.9926, 0.9604], ["Zr", 0.5048, 0.5408, 0.8805], ["Ti", 0.3522, 0.6171, 0.7262], ["O", 0.0336, 0.5223, 0.6507], ["O", 0.0091, 0.8031, 0.9057], ["O", 0.8005, 0.9375, 0.8425], ["Zr", 0.9772, 0.1601, 0.9371], ["O", 0.2731, 0.2388, 0.7602], ["Ti", 0.7332, 0.4338, 0.7384], ["O", 0.5783, 0.2858, 0.7511], ["O", 0.5233, 0.9102, 0.8501], ["O", 0.7617, 0.388, 0.8164], ["O", 0.2586, 0.0996, 0.6451], ["O", 0.3637, 0.6398, 0.8577], ["Ti", 0.8588, 0.0763, 0.7162], ["Zr", 0.1673, 0.0814, 0.7315], ["O", 0.0432, 0.1299, 0.7044], ["Zr", 0.8069, 0.7935, 0.7505], ["Ti", 0.8986, 0.3865, 0.796], ["O", 0.1025, 0.7458, 0.779], ["Ti", 0.2132, 0.6648, 0.7905], ["O", 0.7337, 0.5981, 0.7416], ["O", 0.6204, 0.2919, 0.65], ["O", 0.0039, 0.0078, 0.9593], ["O", 0.98, 0.004, 0.6508], ["O", 0.6475, 0.309, 0.9591], ["O", 0.8211, 0.7007, 0.6514], ["Ti", 0.4918, 0.77, 0.818], ["O", 0.0467, 0.6173, 0.7117], ["Zr", 0.0513, 0.8837, 0.8025], ["O", 0.8933, 0.4423, 0.7571], ["Zr", 0.5102, 0.8744, 0.6798], ["O", 0.8989, 0.2645, 0.7129], ["O", 0.7629, 0.4014, 0.7027], ["O", 0.122, 0.4147, 0.7554], ["O", 0.1923, 0.3209, 0.8079], ["O", 0.6203, 0.8804, 0.7938], ["O", 0.8756, 0.0359, 0.9056], ["Ti", 0.7519, 0.7412, 0.8452], ["O", 0.0166, 0.3364, 0.9129], ["O", 0.0289, 0.047, 0.7988], ["O", 0.9593, 0.7727, 0.8416], ["O", 0.5816, 0.6716, 0.8293], ["O", 0.2942, 0.0113, 0.7499], ["Zr", 0.0512, 0.7127, 0.8746], ["O", 0.1442, 0.9185, 0.7027], ["Ti", 0.4932, 0.756, 0.9381], ["Zr", 0.1739, 0.518, 0.9342], ["O", 0.3535, 0.2008, 0.9593], ["O", 0.093, 0.3883, 0.8578], ["O", 0.5167, 0.0881, 0.8005], ["O", 0.4641, 0.9734, 0.6471], ["O", 0.8218, 0.7963, 0.7943], ["Ti", 0.2615, 0.395, 0.773], ["O", 0.1508, 0.8509, 0.9614], ["O", 0.3366, 0.8088, 0.8109], ["O", 0.5083, 0.7321, 0.7078], ["O", 0.506, 0.3965, 0.9069], ["O", 0.3131, 0.8186, 0.6987], ["Ti", 0.0255, 0.4409, 0.7249], ["O", 0.9297, 0.5055, 0.8763], ["O", 0.2604, 0.0137, 0.8136], ["O", 0.831, 0.0045, 0.7528], ["O", 0.0673, 0.5216, 0.8111], ["Ti", 0.8198, 0.846, 0.6669], ["Zr", 0.8374, 0.0211, 0.8007], ["Ti", 0.6639, 0.1528, 0.9454], ["O", 0.292, 0.1786, 0.696], ["Ti", 0.1545, 0.1627, 0.6688], ["O", 0.81, 0.182, 0.8599], ["Zr", 0.3209, 0.0055, 0.6769], ["Ti", 0.0025, 0.8391, 0.944], ["O", 0.1744, 0.812, 0.6518], ["Zr", 0.1666, 0.8005, 0.7351], ["Ti", 0.1677, 0.6532, 0.6722]]}, "structure_after_r2scan": {"lattice_angstrom": [[9.567, 5.524, 0.0], [-9.567, 5.524, 0.0], [0.0, 0.0, 45.941]], "sites_fractional": [["Ga", 0.0009, 0.499, 0.6118], ["Ga", 0.1676, 0.8312, 0.6123], ["Ga", 0.9981, 0.9997, 0.6097], ["Ga", 0.1644, 0.3312, 0.6108], ["Ga", 0.3326, 0.6707, 0.6129], ["Ga", 0.3249, 0.159, 0.608], ["Ga", 0.4976, 0.4986, 0.6042], ["Ga", 0.6625, 0.834, 0.61], ["Ga", 0.4969, 0.9987, 0.6083], ["Ga", 0.6614, 0.3261, 0.6124], ["Ga", 0.8335, 0.6668, 0.6123], ["Ga", 0.8304, 0.1692, 0.6115], ["N", 0.1667, 0.6658, 0.5967], ["N", 0.3292, 0.9959, 0.5951], ["N", 0.1615, 0.1659, 0.5952], ["N", 0.3311, 0.5017, 0.5978], ["N", 0.4975, 0.83, 0.596], ["N", 0.4947, 0.3299, 0.5969], ["N", 0.6659, 0.6663, 0.5969], ["N", 0.8307, 0.0003, 0.597], ["N", 0.6637, 0.1651, 0.5955], ["N", 0.8303, 0.498, 0.5989], ["N", 0.0003, 0.8325, 0.5976], ["N", 0.0009, 0.3339, 0.597], ["Ga", 0.1668, 0.6669, 0.5548], ["Ga", 0.3323, 0.9983, 0.5536], ["Ga", 0.1654, 0.1666, 0.5536], ["Ga", 0.331, 0.5007, 0.5542], ["Ga", 0.4992, 0.8325, 0.5541], ["Ga", 0.4999, 0.3314, 0.5537], ["Ga", 0.6686, 0.6684, 0.5538], ["Ga", 0.8332, 0.0011, 0.5545], ["Ga", 0.6667, 0.1665, 0.5541], ["Ga", 0.8334, 0.4997, 0.5555], ["Ga", 0.0011, 0.8334, 0.5549], ["Ga", 0.9998, 0.3335, 0.5547], ["N", 0.0, 0.5, 0.5403], ["N", 0.1667, 0.8333, 0.5403], ["N", 0.0, 0.0, 0.5403], ["N", 0.1667, 0.3333, 0.5403], ["N", 0.3333, 0.6667, 0.5403], ["N", 0.3333, 0.1667, 0.5403], ["N", 0.5, 0.5, 0.5403], ["N", 0.6667, 0.8333, 0.5403], ["N", 0.5, 0.0, 0.5403], ["N", 0.6667, 0.3333, 0.5403], ["N", 0.8333, 0.6667, 0.5403], ["N", 0.8333, 0.1667, 0.5403], ["Ga", 0.0, 0.5, 0.4977], ["Ga", 0.1667, 0.8333, 0.4977], ["Ga", 0.0, 0.0, 0.4977], ["Ga", 0.1667, 0.3333, 0.4977], ["Ga", 0.3333, 0.6667, 0.4977], ["Ga", 0.3333, 0.1667, 0.4977], ["Ga", 0.5, 0.5, 0.4977], ["Ga", 0.6667, 0.8333, 0.4977], ["Ga", 0.5, 0.0, 0.4977], ["Ga", 0.6667, 0.3333, 0.4977], ["Ga", 0.8333, 0.6667, 0.4977], ["Ga", 0.8333, 0.1667, 0.4977], ["N", 0.1667, 0.6667, 0.4837], ["N", 0.3333, 1.0, 0.4837], ["N", 0.1667, 0.1667, 0.4837], ["N", 0.3333, 0.5, 0.4837], ["N", 0.5, 0.8333, 0.4837], ["N", 0.5, 0.3333, 0.4837], ["N", 0.6667, 0.6667, 0.4837], ["N", 0.8333, 1.0, 0.4837], ["N", 0.6667, 0.1667, 0.4837], ["N", 0.8333, 0.5, 0.4837], ["N", 0.0, 0.8333, 0.4837], ["N", 1.0, 0.3333, 0.4837], ["Ga", 0.1667, 0.6667, 0.4411], ["Ga", 0.3333, 1.0, 0.4411], ["Ga", 0.1667, 0.1667, 0.4411], ["Ga", 0.3333, 0.5, 0.4411], ["Ga", 0.5, 0.8333, 0.4411], ["Ga", 0.5, 0.3333, 0.4411], ["Ga", 0.6667, 0.6667, 0.4411], ["Ga", 0.8333, 1.0, 0.4411], ["Ga", 0.6667, 0.1667, 0.4411], ["Ga", 0.8333, 0.5, 0.4411], ["Ga", 0.0, 0.8333, 0.4411], ["Ga", 1.0, 0.3333, 0.4411], ["N", 0.0, 0.5, 0.4272], ["N", 0.1667, 0.8333, 0.4272], ["N", 0.0, 0.0, 0.4272], ["N", 0.1667, 0.3333, 0.4272], ["N", 0.3333, 0.6667, 0.4272], ["N", 0.3333, 0.1667, 0.4272], ["N", 0.5, 0.5, 0.4272], ["N", 0.6667, 0.8333, 0.4272], ["N", 0.5, 0.0, 0.4272], ["N", 0.6667, 0.3333, 0.4272], ["N", 0.8333, 0.6667, 0.4272], ["N", 0.8333, 0.1667, 0.4272], ["Ga", 0.0, 0.5, 0.3846], ["Ga", 0.1667, 0.8333, 0.3846], ["Ga", 0.0, 0.0, 0.3846], ["Ga", 0.1667, 0.3333, 0.3846], ["Ga", 0.3333, 0.6667, 0.3846], ["Ga", 0.3333, 0.1667, 0.3846], ["Ga", 0.5, 0.5, 0.3846], ["Ga", 0.6667, 0.8333, 0.3846], ["Ga", 0.5, 0.0, 0.3846], ["Ga", 0.6667, 0.3333, 0.3846], ["Ga", 0.8333, 0.6667, 0.3846], ["Ga", 0.8333, 0.1667, 0.3846], ["N", 0.1667, 0.6667, 0.3707], ["N", 0.3333, 1.0, 0.3707], ["N", 0.1667, 0.1667, 0.3707], ["N", 0.3333, 0.5, 0.3707], ["N", 0.5, 0.8333, 0.3707], ["N", 0.5, 0.3333, 0.3707], ["N", 0.6667, 0.6667, 0.3707], ["N", 0.8333, 1.0, 0.3707], ["N", 0.6667, 0.1667, 0.3707], ["N", 0.8333, 0.5, 0.3707], ["N", 0.0, 0.8333, 0.3707], ["N", 1.0, 0.3333, 0.3707], ["H", 0.3333, 1.0, 0.3485], ["H", 0.1667, 0.1667, 0.3485], ["H", 0.3333, 0.5, 0.3485], ["H", 0.5, 0.8333, 0.3485], ["H", 0.6667, 0.6667, 0.3485], ["H", 0.6667, 0.1667, 0.3485], ["H", 0.8333, 0.5, 0.3485], ["H", 0.0, 0.8333, 0.3485], ["H", 1.0, 0.3333, 0.3485], ["Ga", 0.0049, 0.5039, 0.9989], ["Ga", 0.1679, 0.8352, 0.0001], ["Ga", 0.0039, 0.0015, 0.0004], ["Ga", 0.1707, 0.336, 0.9988], ["Ga", 0.3341, 0.6695, 0.0024], ["Ga", 0.3361, 0.1693, 0.998], ["Ga", 0.5044, 0.5024, 0.0023], ["Ga", 0.6678, 0.8314, 0.0], ["Ga", 0.5005, 0.996, 0.9999], ["Ga", 0.6675, 0.3335, 0.0007], ["Ga", 0.835, 0.6693, 0.9999], ["Ga", 0.837, 0.1683, 0.0031], ["N", 0.1677, 0.67, 0.0147], ["N", 0.337, 0.0028, 0.0129], ["N", 0.1701, 0.1695, 0.0132], ["N", 0.3348, 0.5011, 0.014], ["N", 0.5031, 0.8338, 0.0149], ["N", 0.5021, 0.3325, 0.0149], ["N", 0.6708, 0.6693, 0.015], ["N", 0.8351, 0.9992, 0.0138], ["N", 0.6676, 0.1663, 0.014], ["N", 0.8357, 0.5007, 0.0127], ["N", 0.0019, 0.8359, 0.0148], ["N", 0.0041, 0.3365, 0.014], ["Ga", 0.1663, 0.6673, 0.0567], ["Ga", 0.3338, 0.0008, 0.0558], ["Ga", 0.1676, 0.1674, 0.0559], ["Ga", 0.3331, 0.4996, 0.0566], ["Ga", 0.5008, 0.8338, 0.0569], ["Ga", 0.4999, 0.3324, 0.0567], ["Ga", 0.6678, 0.6674, 0.0568], ["Ga", 0.8335, 0.999, 0.0565], ["Ga", 0.6661, 0.1665, 0.0566], ["Ga", 0.8339, 0.5004, 0.0559], ["Ga", 0.0002, 0.8337, 0.0566], ["Ga", 0.0015, 0.3347, 0.0564], ["N", 0.0, 0.5, 0.0705], ["N", 0.1667, 0.8333, 0.0705], ["N", 0.0, 0.0, 0.0705], ["N", 0.1667, 0.3333, 0.0705], ["N", 0.3333, 0.6667, 0.0705], ["N", 0.3333, 0.1667, 0.0705], ["N", 0.5, 0.5, 0.0705], ["N", 0.6667, 0.8333, 0.0705], ["N", 0.5, 0.0, 0.0705], ["N", 0.6667, 0.3333, 0.0705], ["N", 0.8333, 0.6667, 0.0705], ["N", 0.8333, 0.1667, 0.0705], ["Ga", 0.0, 0.5, 0.1131], ["Ga", 0.1667, 0.8333, 0.1131], ["Ga", 0.0, 0.0, 0.1131], ["Ga", 0.1667, 0.3333, 0.1131], ["Ga", 0.3333, 0.6667, 0.1131], ["Ga", 0.3333, 0.1667, 0.1131], ["Ga", 0.5, 0.5, 0.1131], ["Ga", 0.6667, 0.8333, 0.1131], ["Ga", 0.5, 0.0, 0.1131], ["Ga", 0.6667, 0.3333, 0.1131], ["Ga", 0.8333, 0.6667, 0.1131], ["Ga", 0.8333, 0.1667, 0.1131], ["N", 0.1667, 0.6667, 0.127], ["N", 0.3333, 1.0, 0.127], ["N", 0.1667, 0.1667, 0.127], ["N", 0.3333, 0.5, 0.127], ["N", 0.5, 0.8333, 0.127], ["N", 0.5, 0.3333, 0.127], ["N", 0.6667, 0.6667, 0.127], ["N", 0.8333, 1.0, 0.127], ["N", 0.6667, 0.1667, 0.127], ["N", 0.8333, 0.5, 0.127], ["N", 0.0, 0.8333, 0.127], ["N", 1.0, 0.3333, 0.127], ["Ga", 0.1667, 0.6667, 0.1696], ["Ga", 0.3333, 1.0, 0.1696], ["Ga", 0.1667, 0.1667, 0.1696], ["Ga", 0.3333, 0.5, 0.1696], ["Ga", 0.5, 0.8333, 0.1696], ["Ga", 0.5, 0.3333, 0.1696], ["Ga", 0.6667, 0.6667, 0.1696], ["Ga", 0.8333, 1.0, 0.1696], ["Ga", 0.6667, 0.1667, 0.1696], ["Ga", 0.8333, 0.5, 0.1696], ["Ga", 0.0, 0.8333, 0.1696], ["Ga", 1.0, 0.3333, 0.1696], ["N", 0.0, 0.5, 0.1835], ["N", 0.1667, 0.8333, 0.1835], ["N", 0.0, 0.0, 0.1835], ["N", 0.1667, 0.3333, 0.1835], ["N", 0.3333, 0.6667, 0.1835], ["N", 0.3333, 0.1667, 0.1835], ["N", 0.5, 0.5, 0.1835], ["N", 0.6667, 0.8333, 0.1835], ["N", 0.5, 0.0, 0.1835], ["N", 0.6667, 0.3333, 0.1835], ["N", 0.8333, 0.6667, 0.1835], ["N", 0.8333, 0.1667, 0.1835], ["Ga", 0.0, 0.5, 0.2261], ["Ga", 0.1667, 0.8333, 0.2261], ["Ga", 0.0, 0.0, 0.2261], ["Ga", 0.1667, 0.3333, 0.2261], ["Ga", 0.3333, 0.6667, 0.2261], ["Ga", 0.3333, 0.1667, 0.2261], ["Ga", 0.5, 0.5, 0.2261], ["Ga", 0.6667, 0.8333, 0.2261], ["Ga", 0.5, 0.0, 0.2261], ["Ga", 0.6667, 0.3333, 0.2261], ["Ga", 0.8333, 0.6667, 0.2261], ["Ga", 0.8333, 0.1667, 0.2261], ["N", 0.1667, 0.6667, 0.2401], ["N", 0.3333, 1.0, 0.2401], ["N", 0.1667, 0.1667, 0.2401], ["N", 0.3333, 0.5, 0.2401], ["N", 0.5, 0.8333, 0.2401], ["N", 0.5, 0.3333, 0.2401], ["N", 0.6667, 0.6667, 0.2401], ["N", 0.8333, 1.0, 0.2401], ["N", 0.6667, 0.1667, 0.2401], ["N", 0.8333, 0.5, 0.2401], ["N", 0.0, 0.8333, 0.2401], ["N", 1.0, 0.3333, 0.2401], ["H", 0.3333, 1.0, 0.2623], ["H", 0.1667, 0.1667, 0.2623], ["H", 0.3333, 0.5, 0.2623], ["H", 0.5, 0.8333, 0.2623], ["H", 0.6667, 0.6667, 0.2623], ["H", 0.6667, 0.1667, 0.2623], ["H", 0.8333, 0.5, 0.2623], ["H", 0.0, 0.8333, 0.2623], ["H", 1.0, 0.3333, 0.2623], ["O", 0.8257, 0.2049, 0.6493], ["O", 0.8296, 0.8661, 0.7064], ["O", 0.2858, 0.7022, 0.7516], ["O", 0.3414, 0.6842, 0.6532], ["O", 0.5253, 0.872, 0.9049], ["O", 0.0407, 0.5184, 0.96], ["Zr", 0.7079, 0.2258, 0.6791], ["Ti", 0.373, 0.7758, 0.8791], ["O", 0.5166, 0.076, 0.6961], ["Zr", 0.4325, 0.1744, 0.7782], ["O", 0.7137, 0.0242, 0.6938], ["O", 0.8575, 0.6984, 0.9607], ["Ti", 0.966, 0.3523, 0.8743], ["O", 0.209, 0.6641, 0.9014], ["O", 0.1596, 0.3388, 0.9583], ["O", 0.6847, 0.5489, 0.8556], ["O", 0.5059, 0.1885, 0.8521], ["Ti", 0.5107, 0.3534, 0.9443], ["O", 0.4935, 0.346, 0.8046], ["Zr", 0.7271, 0.9916, 0.8777], ["O", 0.1885, 0.3108, 0.6501], ["O", 0.0211, 0.8796, 0.7511], ["O", 0.3395, 0.582, 0.8011], ["Ti", 0.5944, 0.3676, 0.836], ["O", 0.6478, 0.8131, 0.9601], ["Ti", 0.2849, 0.4558, 0.8364], ["O", 0.3351, 0.68, 0.9622], ["O", 0.8796, 0.2244, 0.7971], ["O", 0.6621, 0.8376, 0.6508], ["O", 0.2722, 0.8539, 0.8628], ["Ti", 0.4233, 0.0189, 0.833], ["O", 0.5305, 0.4994, 0.9636], ["O", 0.4014, 0.4121, 0.8553], ["O", 0.8332, 0.1648, 0.9619], ["O", 0.6944, 0.1397, 0.909], ["O", 0.4213, 0.6043, 0.9173], ["O", 0.6887, 0.7669, 0.8783], ["O", 0.4174, 0.5271, 0.7494], ["O", 0.2028, 0.516, 0.7021], ["O", 0.5268, 0.9865, 0.9598], ["Zr", 0.5277, 0.5608, 0.883], ["Ti", 0.3594, 0.6171, 0.7267], ["O", 0.0396, 0.5253, 0.6508], ["O", 0.0111, 0.7972, 0.9054], ["O", 0.814, 0.9458, 0.8409], ["Zr", 0.983, 0.1624, 0.9367], ["O", 0.2852, 0.2424, 0.7591], ["Ti", 0.7421, 0.4364, 0.7381], ["O", 0.5909, 0.2853, 0.7511], ["O", 0.5345, 0.9191, 0.8495], ["O", 0.7556, 0.3925, 0.8169], ["O", 0.2616, 0.0983, 0.6452], ["O", 0.3899, 0.6458, 0.8582], ["Ti", 0.8647, 0.0779, 0.7162], ["Zr", 0.1724, 0.0811, 0.732], ["O", 0.0483, 0.1287, 0.7047], ["Zr", 0.8136, 0.7945, 0.7509], ["Ti", 0.895, 0.3923, 0.797], ["O", 0.1152, 0.7528, 0.7794], ["Ti", 0.2187, 0.6637, 0.7913], ["O", 0.7407, 0.6, 0.7418], ["O", 0.62, 0.2906, 0.6502], ["O", 0.0068, 0.0083, 0.9591], ["O", 0.9822, 0.0045, 0.6509], ["O", 0.6505, 0.3064, 0.9591], ["O", 0.8249, 0.7032, 0.6512], ["Ti", 0.5051, 0.7823, 0.8176], ["O", 0.0558, 0.6191, 0.7117], ["Zr", 0.0645, 0.8914, 0.802], ["O", 0.9016, 0.4463, 0.7572], ["Zr", 0.5158, 0.8754, 0.68], ["O", 0.9084, 0.2664, 0.7134], ["O", 0.7716, 0.4039, 0.7023], ["O", 0.1309, 0.4107, 0.7554], ["O", 0.2167, 0.3218, 0.8088], ["O", 0.6314, 0.8929, 0.7929], ["O", 0.8863, 0.0356, 0.9055], ["Ti", 0.7609, 0.7435, 0.8408], ["O", 0.028, 0.3392, 0.912], ["O", 0.0389, 0.0538, 0.7954], ["O", 0.9774, 0.7816, 0.8405], ["O", 0.5941, 0.6777, 0.8245], ["O", 0.3016, 0.0131, 0.7499], ["Zr", 0.0615, 0.7163, 0.8737], ["O", 0.1497, 0.9192, 0.7031], ["Ti", 0.4975, 0.7689, 0.9393], ["Zr", 0.1784, 0.5204, 0.9346], ["O", 0.3567, 0.2015, 0.9586], ["O", 0.1288, 0.3966, 0.8577], ["O", 0.5241, 0.0882, 0.8006], ["O", 0.4723, 0.9763, 0.6472], ["O", 0.8325, 0.7985, 0.7953], ["Ti", 0.2733, 0.3958, 0.7733], ["O", 0.1523, 0.8497, 0.9609], ["O", 0.3447, 0.8097, 0.8112], ["O", 0.5147, 0.7342, 0.708], ["O", 0.5265, 0.4088, 0.9075], ["O", 0.3188, 0.8207, 0.6987], ["Ti", 0.0346, 0.4422, 0.7259], ["O", 0.949, 0.5082, 0.8734], ["O", 0.2717, 0.0213, 0.8135], ["O", 0.8371, 0.0057, 0.7525], ["O", 0.0649, 0.5253, 0.811], ["Ti", 0.8223, 0.8467, 0.6674], ["Zr", 0.8502, 0.0327, 0.8001], ["Ti", 0.6676, 0.1506, 0.9448], ["O", 0.2966, 0.1777, 0.6962], ["Ti", 0.1588, 0.1612, 0.669], ["O", 0.8336, 0.1878, 0.8602], ["Zr", 0.3273, 0.0075, 0.6775], ["Ti", 0.004, 0.8381, 0.9435], ["O", 0.1818, 0.8144, 0.6521], ["Zr", 0.1735, 0.8017, 0.7355], ["Ti", 0.173, 0.6542, 0.6729]]}, "definitions": "The barrier for holes is the channel's valence edge less the insulator's, and that for electrons is the insulator's conduction edge less the channel's. By our own rule, the glass's valence edge passes over one filled level for every 20 anions, which in oxides usually puts it 0.2 to 0.7 eV under the highest, and with nitrogen can put it further. Its conduction edge passes over up to as many empty levels that are spread over fewer than ten atoms.", "run_times": ["r²SCAN and HSE06 on the channel's crystal (4 atoms): 11 s on 16 vCPUs (Intel Xeon).", "melt, quench and vibrations of the glass with PET-MAD, 6 runs (105 atoms): 2,243 to 2,755 s each on 4 vCPUs (AMD EPYC).", "r²SCAN relaxation of the glass in the DFT code, 6 runs (105 atoms): 144 to 437 s each on 16 vCPUs (AMD EPYC, Intel Xeon).", "levels of the glass in the DFT code, once with HSE06 and twice with dielectric-dependent PBE0, 6 runs (105 atoms): 324 to 544 s each on 16 vCPUs (AMD EPYC, Intel Xeon).", "melt and quench of the insulator on the channel with PET-MAD, 10 runs (282 atoms): 797 to 4,370 s each on 16 vCPUs (AMD EPYC, Intel Xeon).", "r²SCAN relaxation of the stack in the DFT code, 10 runs (372 atoms): 378 to 1,005 s each on 16 vCPUs (AMD EPYC, Intel Xeon)."]}